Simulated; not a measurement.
{"formula": "Cs2AgPdF6", "space_group": "Fm-3m", "property": "relaxed structure and formation energy", "method": {"name": "r²SCAN", "program": "dft", "known_error": "On oxides and halides in our tests, it missed measured formation enthalpies by 0.07 eV per atom and volumes by 1% on average. Its competing phases and elements may have used any of our builds. Put on one zero, their energies agreed within 0.13 meV per atom in nine of ten, but about one magnetic run in fifty ended in another state."}, "notes": ["A learned potential took the relaxation's first steps, and DFT finished it. No distortion of lower symmetry was looked for, except any that an order of spins or orbitals brings, so the crystal may be unstable against one.", "The hull is built from a list of measured and predicted phases of these elements, in the same method. Most of those were relaxed by a learned potential and then loosely by DFT, which in a few left the potential's cell as it was.", "In our tests the cohesive energies of 22 transition metals missed by 0.4 eV per atom on average, and a compound carries its elements' errors in proportion.", "The states at the Fermi level are averaged over about 0.1 eV.", "The formation energy is relative to bcc Cs, fcc Ag, fcc Pd (ferromagnetic in r²SCAN, unlike the real metal; the moments lower that metal by about 10 meV per Pd atom) and F₂ molecules.", "Our list of phases has no other structure of this formula, so none was compared.", "Without a U, r²SCAN can turn an insulating oxide or halide with moments into a metal.", "r²SCAN can give a metal moments that are too large, or that the real one lacks, and can choose the wrong order."], "caution": "Some of these results are doubtful; see the notes after them.", "structure": {"cell": {"a": 8.83}, "sites": [["Cs", "8c", 0.25, 0.25, 0.25], ["Ag", "4a", 0, 0, 0], ["Pd", "4b", 0.5, 0.5, 0.5], ["F", "24e", 0.2645, 0, 0]], "relaxed_in": "r²SCAN", "before_relaxation": {"source": "a calculated one from the Alexandria database", "space_group": "Fm-3m", "cell": {"a": 8.985}, "sites": [["Cs", "8c", 0.25, 0.25, 0.25], ["Ag", "4a", 0, 0, 0], ["Pd", "4b", 0.5, 0.5, 0.5], ["F", "24e", 0.265, 0, 0]]}}, "values": {"formation_energy_eV_per_atom": -2.144, "energy_above_hull_meV_per_atom": 0, "cohesive_energy_eV_per_atom": 3.5, "band_gap_eV": 0.0, "states_at_fermi_level_per_eV_per_atom": 0.15, "unenhanced_sommerfeld_coefficient_mJ_per_K2_per_mol_of_atoms": 0.36, "density_g_per_cm3": 5.73, "volume_Å3_per_atom": 17.21, "magnetic_order": "ferromagnetic", "kind_of_order_is_decided_in_this_method": true, "net_moment_μB_per_formula_unit": 1.0, "dimensions_of_bonding": 3, "is_polar": false, "nearest_neighbours_Å": {"Pd–F": 2.08, "Ag–F": 2.34, "Cs–F": 3.12}, "neighbours": {"Cs": "12 F at 3.12 Å [CsF₁₂ cuboctahedron]", "Ag": "6 F at 2.34 Å [AgF₆ octahedron]", "Pd": "6 F at 2.08 Å [PdF₆ octahedron]", "F": "1 Pd at 2.08 Å, 1 Ag at 2.34 Å (Pd–F–Ag 180°) and 4 Cs at 3.12 Å"}, "shortest_distances_of_other_pairs_Å": {"Cs–Ag": 3.82, "Cs–Pd": 3.82}, "lowest_mixture_of_other_formulas": [{"formula": "Cs2PdF6", "space_group": "Fm-3m", "share_of_atoms": 0.45, "formation_energy_eV_per_atom": -2.358, "structure_is_from": "the Materials Project"}, {"formula": "Cs2PdF5", "space_group": "P4/mmm", "share_of_atoms": 0.4, "formation_energy_eV_per_atom": -2.377, "structure_is_from": "Alexandria"}, {"formula": "Ag2F", "space_group": "P-3m1", "share_of_atoms": 0.15, "formation_energy_eV_per_atom": -0.847, "structure_is_from": "the Materials Project"}], "energy_above_that_mixture_meV_per_atom": -5}, "notes_on_the_results": {"notes": ["Through its 6 F, Ag shares corners with 6 Pd. Through its 6 F, Pd shares corners with 6 Ag. That count leaves out Cs.", "The relaxed crystal is itself among the listed phases, one from Alexandria.", "The Pd ions lie on a symmetry axis and, by a rough count from the net moment, may have their d level partly filled. Uniform strains that split it led to no clearly lower state, but no run started from a Jahn–Teller distortion that alternates from ion to ion. So r²SCAN could have missed a gap that needs such a distortion, or an order of the orbitals or charges.", "Its electrons could fill whole bands, but these overlap the next by at least 0.88 eV."]}, "run_times": {"relaxation_and_ground_state": ["The learned potential PET-MAD, first guess at the structure, which DFT may not use (10 atoms): 14 s on 4 vCPUs (AMD EPYC).", "r²SCAN single point, 19 runs: from 7 s (10 atoms, 5×5×5 k-mesh, light settings) to 24 s (20 atoms, 64 k-points, spin-polarised, light settings) on 4 vCPUs (Intel Xeon), summing to 3.8 min.", "r²SCAN single point, 3 runs (spin-polarised): from 10 s (20 atoms, 256 k-points) to 78 s (40 atoms, 128 k-points) on 16 vCPUs, summing to 1.9 min.", "r²SCAN relaxation, 3 runs (spin-polarised): from 7 s (10 atoms, 6×6×6 k-mesh, 4 steps) to 56 s (40 atoms, 100 k-points, 4 steps) on 16 vCPUs (Intel Xeon), summing to 1.8 min.", "r²SCAN single point with band energies (10 atoms, 8×8×8 k-mesh, bands at 68 k-points, spin-polarised): 16 s on 16 vCPUs (Intel Xeon).", "r²SCAN single point with band energies, 2 runs (10 atoms, 8×8×8 k-mesh, spin-polarised): 27 s (bands at 22 k-points) and 36 s (bands at 24 k-points) on 4 vCPUs (Intel Xeon).", "Together these used 83 vCPU-minutes."]}}